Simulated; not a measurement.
{"formula": "HfTaN2", "space_group": "Pbcm", "property": "optical response and colour of a metal", "method": {"name": "r²SCAN", "program": "dft", "known_error": "In our tests on 21 metals, its reflectance near 633 nm missed the measured one by 4 percentage points in the median, but by 19 to 28 in copper, TiN and AuAl₂, and in an earlier test by 38 in VN."}, "notes": ["The spectrum is that of independent particles, without local fields or spin–orbit coupling. The free electrons' damping isn't calculated, but taken as 0.1 eV. The transitions between bands are smeared by 0.1 eV, and their lifetimes, which would smooth peaks and dips, are left out.", "A reflectance is a flat surface's at normal incidence, and the colour is that of its mirror reflection in daylight. They and ε are means over polarisations. The film is free-standing and has that mean ε, and the sunlight is AM1.5G. The sphere is far smaller than the wavelength, and a value for a range is a mean over photon energy. The dip is the lowest clear local minimum from 390 to 750 nm, and its place is only rough.", "The lowest plasmon is taken as the first energy at which ε₁ rises through zero with an ε₂ under 2, or under 5 if that zero is sharp. The strongest peak of energy loss can lie far higher."], "structure": {"cell": {"a": 6.096, "b": 5.265, "c": 5.518}, "sites": [["Hf", "4d", 0.1277, 0.0819, 0.25], ["Ta", "4d", 0.3785, 0.5852, 0.25], ["N", "4c", 0.3812, 0.25, 0], ["N", "4c", 0.8675, 0.25, 0]], "relaxed_in": "r²SCAN", "starting_structure": "a calculated one from the Alexandria database"}, "values": {"unscreened_plasma_energy_of_free_electrons_eV": 4.04, "least_unscreened_plasma_energy_over_polarisations_eV": 2.11, "polarisation_of_plasmon_and_onset": "along c", "lowest_plasmon_eV": 1.96, "interband_onset_eV": null, "width_of_clear_window_above_plasmon_eV": 0.0, "reflectance_percent": {"450 nm": 37, "550 nm": 34, "633 nm": 33, "650 nm": 40}, "permittivity_at_633_nm": {"ε1": 8.2, "ε2": 7.5}, "dip_in_reflectance": {"wavelength_nm": 610, "reflectance_percent": 29}, "interband_ε2": {"0.5 eV": 30, "0.75 eV": 24, "1 eV": 13, "1.25 eV": 8.7, "1.5 eV": 7.1, "2 eV": 7.5, "3 eV": 10, "5 eV": 9.2}, "colour_CIELAB": {"L*": 65, "a*": -2, "b*": -4, "C*": 4}, "sunlight_absorbed_by_an_opaque_piece_percent": 52, "daylight_through_a_10_nm_film_percent": 41, "width_of_hyperbolic_range_eV": 0.58, "absorption_of_a_small_sphere_in_water_um2_per_um3": {"400 to 700 nm": 15, "700 to 1350 nm": 8.0}, "mean_interband_ε2_from_800_to_2500_nm": 16}, "ground_state": {"method": "r²SCAN", "program": "dft", "energy_above_hull_meV_per_atom": 102, "magnetic_order": "none"}, "notes_on_the_results": {"notes": ["The free electrons' plasma energy is 4.04 eV (2.1 along a, 3.6 along b and 5.6 along c). The plasmon is given for light polarised along c, where the crystal conducts best. With the transitions between bands, the lowest plasmon lies at 1.96 eV, where that polarisation's ε₁ rises through zero and ε₂, with the free electrons' part, is 1.4. By axis, the lowest plasmons are: none under 8 eV (a zero at 0.38 eV is too damped) along a, none under 8 eV (a zero at 0.96 eV is too damped) along b and 1.96 eV along c.", "Up to 8 eV, the mean ε₂ of the transitions between bands has a local peak of 12 at 4.6 eV. For light polarised along c, the ε₂ of the transitions between bands is already over 1 at 0.3 eV, the lowest energy that is looked at, so no onset is given. But it falls under 1 higher up. Counting only energies below 5 eV, it stays there longest from 1.71 eV, and that stretch ends at 1.97 eV. It stays under 1 from the plasmon up to 1.97 eV, which is a clear window of 0.00 eV, less than the transitions are smeared by.", "At 633 nm, by axis, ε is 11 + 9.8i along a, 14 + 11i along b and −0.12 + 1.4i along c. Depending on the polarisation, it reflects 37% along a, 41% along b and 20% along c, a contrast of 21 points.", "Between 0.5 and 5 eV, a small sphere of it in water absorbs with its most prominent peak at 1.80 eV, where its cross-section for each volume is 50 μm² per μm³ and ε is −3.5 + 1.4i for the polarisation that absorbs most. The sphere's plasmon needs ε₁ near −3.5 and a small ε₂.", "From 1.32 eV to 1.90 eV the crystal is hyperbolic: ε₁ is negative for one polarisation and positive for another, and in both larger in size than ε₂. The loss matters least at 1.76 eV, where ε is 9.6 + 10i along a, 13 + 8.1i along b and −4.4 + 1.5i along c. Its lower end is set by the positive ε₁, and just beyond it ε is 7.4 + 7.7i along b. Its upper end is set by the negative ε₁, and just beyond it ε is −1.1 + 1.3i along c."]}, "run_times": {"this_property": ["r²SCAN single point with independent-particle optics (16 atoms, 336 k-points, 168-point k-mesh for the optics, 199 bands, k·p interpolation between the k-points): 4.0 min on 4 vCPUs (AMD EPYC)."]}}